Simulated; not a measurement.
{"material": "Pm-3n W(100) on C2/m Ta₂Te₃(20-1)", "family": "joints between two conductors", "design": {"substrate": "Ta2Te3", "film": "W Pm-3n", "fit": 1}, "method": "One abrupt interface between two stoichiometric slabs in vacuum, at 0 K, with the film strained to the substrate. Each crystal was relaxed beforehand in r²SCAN+rVV10 in VASP. The learned potential PET-MAD ranked its faces and endings, and with D3 chose the arrangement, and but for a ferromagnet set the film's thinning and inner displacements and each slab's far face, which DFT holds as they are. r²SCAN+rVV10 in our DFT code (PAW, 480 eV, dipole correction) relaxed up to 6 Å on each side of the interface, and the same atoms of each slab alone, for up to three pairs of endings. The values are those of the pair with the highest work of separation less what its two cuts cost in the potential.", "check_against_measurements": {"summary": "The works were compared with published values for 30 pairs. The 6 pairs of solid elements, whose values rest on estimated surface energies, were 0.27 J/m² off (root mean square), but the 24 of a metal on a carbide, nitride or boride, mostly measured as liquid drops and then raised by 28% (the median by which the solid metals' calculated surface energies exceed their liquids' measured surface tensions), were 1.3 J/m² too high on average, and their differences hardly beat predicting none (1.15 against 1.26 J/m²). The work functions of 41 faces, nearly all of elements, were 0.31 eV off, and 0.11 eV too low on average. Works between other compounds, and the distance, are unchecked. About a fifth of the library was added after this comparison: most of its magnets, ordered alloys and semimetals, every crystal of over 24 atoms, and those with Pr, Nd or a noble gas.", "properties": {"work of separation": {"bar": "missed, with an error in a change of 1.18 J/m², against a bar of 0.45 and 1.44 for predicting no change", "least_change_taken_as_resolved": "1.45 J/m²"}, "contact potential": {"bar": "missed, with an error in a change of 0.41 eV, against a bar of 0.30 and 0.82 for predicting no change", "least_change_taken_as_resolved": "0.45 eV"}}}, "known_limit": "Where a line on other endings gives only their values, their warnings weren't printed. Such an ending may have a field, charge in its bands, next to no gap or rearranged atoms, as about half of those in a test of junctions did.", "warnings": ["Nothing tests whether the two crystals would react, or whether this interface could be grown. Other faces, endings or oxygen contents can give very different values."], "substrate": {"formula": "Ta2Te3", "space_group": "C2/m", "lattice_lengths_A": [14.65, 3.519, 12.299], "face": "(20-1)", "cells_in_the_ending": 1, "outer_planes_before_relaxing": "Te, Te₂ at 0.8 Å, Ta at 1.9 Å, Ta at 2.3 Å", "bare_work_function_eV": 4.83}, "film": {"formula": "W", "space_group": "Pm-3n", "lattice_lengths_A": [5.037, 5.037, 5.037], "face": "(100)", "cells_in_the_ending": 1, "outer_planes_before_relaxing": "W₃, W at 1.3 Å, W₃ at 2.5 Å", "bare_work_function_eV": 4.92}, "fit": "4 cells of W(100) on 3 of Ta₂Te₃(20-1), with [001] along [010], in 108.4 Å² and 140 atoms; the film is strained by +4.8% and +1.9% in the plane and −1.7% along its normal", "values": {"work_of_separation_J_per_m2": 1.66, "shortest_distance_across_A": 2.63, "contact_potential_eV": 0.09}, "standard_errors": {"work_of_separation_J_per_m2": 0.03, "contact_potential_eV": 0.25, "shortest_distance_across_A": 0.02}, "definitions": {"work_of_separation_J_per_m2": "The energy to part the interface into two relaxed slabs, with the film still strained.", "shortest_distance_across_A": "The shortest distance between an atom of the substrate and one of the film.", "contact_potential_eV": "The film's work function less the substrate's, on the bare faces that join.", "standard_errors": "Rough allowances for tied endings, a field in a slab or charge in r²SCAN's bands. They aren't statistical, and leave out the method's own error."}, "search": ["the learned potential PET-MAD, with D3's dispersion, relaxed 32 placings of 2 pairs of endings, and has a work of separation of 1.80 J/m² for this one", "Ta₂Te₃ ends, before relaxing and in one cell of its face, in Te, Te₂ at 0.8 Å, Ta at 1.9 Å, Ta at 2.3 Å", "W ends, before relaxing and in one cell of its face, in W₃, W at 1.3 Å, W₃ at 2.5 Å"], "other_endings": ["in the same DFT with W ending in W, W₃ at 1.3 Å, W at 2.5 Å, which ranks 0.05 J/m² behind: contact potential −0.41 eV and work of separation 1.61 J/m²", "another pair of endings ties with the first, in this ranking or in the potential's alone, so its values could have come first"], "bonding": "shortest distance across 2.63 Å (W–Te, the film's atom first); contacts within 1.17 times their covalent radii and 0.7 Å of both atoms' shortest: W–Te 17.5 per nm² at 2.63–3.43 Å", "structure": {"cell_A": [[-10.557, 0.0, 0.0], [-5.279, -10.27, 0.0], [0.0, 0.0, 38.4]], "symbols": "Te Te Te Ta Ta Ta Ta Te Te Te Te Te Te Ta Ta Ta Ta Te Te Te Te Te Te Ta Ta Ta Ta Te Te Te Te Te Te Ta Ta Ta Ta Te Te Te Te Te Te Ta Ta Ta Ta Te Te Te Te Te Te Ta Ta Ta Ta Te Te Te W W W W W W W W W W W W W W W W W W W W W W W W W W W W W W W W W W W W W W W W W W W W W W W W W W W W W W W W W W W W W W W W W W W W W W W W W W W W W W W W", "substrate_atoms": 60, "positions_from_the_learned_potential_A": [[-12.32, -3.47, 6.7], [-10.56, -0.18, 7.46], [-10.56, -7.05, 7.54], [-10.56, -4.42, 8.65], [-1.76, -1.87, 9.0], [-10.57, -9.2, 9.37], [-12.32, -6.64, 9.68], [-12.32, -4.03, 10.78], [-10.56, -0.62, 10.9], [-10.56, -7.57, 11.63], [-10.56, -3.09, 14.05], [-10.56, -10.06, 14.65], [-12.37, -6.56, 14.7], [-12.33, -3.97, 16.05], [-10.57, -1.48, 16.33], [-12.34, -8.75, 16.49], [-10.56, -6.1, 16.73], [-10.57, -3.61, 18.26], [-1.77, -0.12, 18.15], [-12.17, -7.12, 18.68], [-8.8, -3.47, 6.7], [-7.04, -0.18, 7.46], [-7.04, -7.05, 7.54], [-7.04, -4.42, 8.65], [-8.8, -1.87, 9.0], [-7.05, -9.2, 9.37], [-8.8, -6.64, 9.68], [-8.8, -4.03, 10.78], [-7.04, -0.62, 10.9], [-7.04, -7.57, 11.63], [-7.04, -3.09, 14.05], [-6.99, -10.05, 14.71], [-8.74, -6.56, 14.7], [-8.79, -3.97, 16.03], [-7.01, -1.46, 16.28], [-8.78, -8.77, 16.46], [-7.01, -6.17, 16.87], [-7.01, -3.6, 18.18], [-8.78, -0.12, 18.14], [-8.92, -7.18, 18.64], [-5.28, -3.47, 6.7], [-3.52, -0.18, 7.46], [-14.08, -7.05, 7.54], [-3.52, -4.42, 8.65], [-5.28, -1.87, 9.0], [-14.08, -9.2, 9.37], [-5.28, -6.64, 9.68], [-5.28, -4.03, 10.78], [-3.52, -0.62, 10.9], [-14.08, -7.57, 11.63], [-3.52, -3.09, 14.05], [-14.11, -10.06, 14.72], [-5.27, -6.6, 14.76], [-5.27, -3.99, 16.01], [-3.52, -1.46, 16.28], [-5.26, -8.71, 16.62], [-3.53, -6.16, 16.88], [-3.57, -3.59, 18.2], [-5.26, -0.07, 18.08], [-5.28, -7.01, 19.0], [-10.76, -0.92, 31.7], [-8.12, -0.91, 30.72], [-9.43, -3.47, 30.49], [-12.09, -3.48, 30.49], [-10.77, -0.91, 29.37], [-10.77, -3.48, 28.11], [-8.13, -2.18, 28.13], [-8.13, -4.77, 28.13], [-10.77, -0.91, 26.87], [-8.13, -0.91, 25.65], [-9.45, -3.48, 25.65], [-12.09, -3.48, 25.65], [-10.77, -0.91, 24.34], [-10.77, -3.47, 23.2], [-8.13, -2.18, 23.22], [-8.14, -4.76, 23.23], [-10.76, -0.95, 21.77], [-8.14, -0.88, 20.75], [-9.45, -3.45, 20.91], [-12.06, -3.51, 20.89], [-5.48, -0.92, 31.7], [-2.84, -0.91, 30.72], [-4.15, -3.47, 30.49], [-6.81, -3.48, 30.49], [-5.49, -0.91, 29.37], [-5.49, -3.48, 28.11], [-2.85, -2.18, 28.13], [-2.85, -4.77, 28.13], [-5.49, -0.91, 26.87], [-2.85, -0.91, 25.65], [-4.17, -3.48, 25.65], [-6.81, -3.48, 25.65], [-5.48, -0.91, 24.33], [-5.49, -3.46, 23.24], [-2.85, -2.18, 23.2], [-2.86, -4.77, 23.2], [-5.48, -0.92, 21.75], [-2.79, -0.89, 20.72], [-4.14, -3.39, 20.92], [-6.82, -3.37, 20.93], [-5.48, -6.05, 31.7], [-13.4, -6.04, 30.72], [-14.71, -8.61, 30.49], [-6.81, -8.61, 30.49], [-5.49, -6.05, 29.37], [-5.49, -8.61, 28.11], [-13.41, -7.31, 28.13], [-13.41, -9.91, 28.13], [-5.49, -6.04, 26.87], [-13.41, -6.04, 25.65], [-14.73, -8.61, 25.65], [-6.81, -8.61, 25.65], [-5.49, -6.04, 24.36], [-5.49, -8.61, 23.21], [-13.42, -7.31, 23.2], [-13.39, -9.92, 23.24], [-5.52, -5.96, 21.81], [-13.55, -5.98, 20.72], [-14.7, -8.69, 20.99], [-6.78, -8.66, 20.95], [-10.76, -6.05, 31.7], [-8.12, -6.04, 30.72], [-9.43, -8.61, 30.49], [-12.09, -8.61, 30.49], [-10.77, -6.05, 29.37], [-10.77, -8.61, 28.11], [-8.13, -7.31, 28.13], [-8.13, -9.91, 28.13], [-10.77, -6.04, 26.87], [-8.13, -6.04, 25.65], [-9.45, -8.61, 25.65], [-12.09, -8.61, 25.65], [-10.78, -6.04, 24.34], [-10.76, -8.6, 23.23], [-8.12, -7.32, 23.22], [-8.13, -9.92, 23.21], [-10.76, -6.02, 21.8], [-8.1, -5.94, 20.85], [-9.45, -8.65, 20.95], [-12.05, -8.62, 20.97]], "relaxed_positions_A": [[-12.32, -3.47, 6.7], [-10.56, -0.18, 7.46], [-10.56, -7.05, 7.54], [-10.56, -4.42, 8.65], [-1.76, -1.87, 9.0], [-10.57, -9.2, 9.37], [-12.32, -6.64, 9.68], [-12.32, -4.03, 10.78], [-10.56, -0.62, 10.9], [-10.56, -7.57, 11.63], [-10.56, -3.09, 14.05], [-10.57, -10.07, 14.72], [-12.36, -6.62, 14.75], [-12.34, -3.96, 16.05], [-10.55, -1.47, 16.36], [-12.35, -8.75, 16.57], [-10.56, -6.09, 16.76], [-10.55, -3.59, 18.26], [-1.75, -0.15, 18.21], [-12.17, -7.06, 18.73], [-8.8, -3.47, 6.7], [-7.04, -0.18, 7.46], [-7.04, -7.05, 7.54], [-7.04, -4.42, 8.65], [-8.8, -1.87, 9.0], [-7.05, -9.2, 9.37], [-8.8, -6.64, 9.68], [-8.8, -4.03, 10.78], [-7.04, -0.62, 10.9], [-7.04, -7.57, 11.63], [-7.04, -3.09, 14.05], [-6.99, -10.07, 14.74], [-8.74, -6.62, 14.76], [-8.78, -3.96, 16.03], [-7.0, -1.46, 16.33], [-8.76, -8.81, 16.52], [-6.99, -6.16, 16.91], [-7.01, -3.57, 18.18], [-8.78, -0.16, 18.2], [-8.91, -7.17, 18.65], [-5.28, -3.47, 6.7], [-3.52, -0.18, 7.46], [-14.08, -7.05, 7.54], [-3.52, -4.42, 8.65], [-5.28, -1.87, 9.0], [-14.08, -9.2, 9.37], [-5.28, -6.64, 9.68], [-5.28, -4.03, 10.78], [-3.52, -0.62, 10.9], [-14.08, -7.57, 11.63], [-3.52, -3.09, 14.05], [-14.1, -10.07, 14.77], [-5.27, -6.62, 14.8], [-5.28, -3.98, 16.02], [-3.54, -1.45, 16.31], [-5.24, -8.72, 16.67], [-3.53, -6.15, 16.9], [-3.56, -3.54, 18.2], [-5.24, -0.04, 18.26], [-5.28, -7.03, 19.06], [-10.78, -1.02, 31.74], [-8.15, -1.01, 30.76], [-9.46, -3.58, 30.54], [-12.11, -3.58, 30.54], [-10.79, -1.02, 29.41], [-10.79, -3.58, 28.15], [-8.15, -2.28, 28.17], [-8.15, -4.88, 28.17], [-10.79, -1.02, 26.91], [-8.15, -1.01, 25.69], [-9.47, -3.58, 25.69], [-12.11, -3.58, 25.69], [-10.79, -1.01, 24.38], [-10.8, -3.58, 23.24], [-8.15, -2.29, 23.27], [-8.17, -4.86, 23.29], [-10.8, -1.05, 21.81], [-8.15, -1.0, 20.79], [-9.49, -3.56, 20.94], [-12.07, -3.59, 20.93], [-5.5, -1.02, 31.74], [-2.87, -1.01, 30.76], [-4.18, -3.58, 30.54], [-6.83, -3.58, 30.54], [-5.51, -1.02, 29.41], [-5.51, -3.58, 28.15], [-2.87, -2.28, 28.17], [-2.87, -4.88, 28.17], [-5.51, -1.02, 26.91], [-2.87, -1.01, 25.69], [-4.19, -3.58, 25.69], [-6.83, -3.58, 25.69], [-5.51, -1.01, 24.38], [-5.51, -3.57, 23.26], [-2.87, -2.28, 23.25], [-2.88, -4.87, 23.26], [-5.53, -1.03, 21.81], [-2.84, -1.02, 20.73], [-4.13, -3.55, 20.96], [-6.89, -3.56, 20.96], [-5.5, -6.16, 31.74], [-13.42, -6.15, 30.76], [-14.74, -8.72, 30.54], [-6.83, -8.72, 30.54], [-5.51, -6.15, 29.41], [-5.51, -8.72, 28.15], [-13.43, -7.42, 28.17], [-13.43, -10.01, 28.17], [-5.51, -6.15, 26.91], [-13.43, -6.15, 25.69], [-14.75, -8.72, 25.69], [-6.83, -8.72, 25.69], [-5.51, -6.15, 24.4], [-5.52, -8.72, 23.22], [-13.43, -7.42, 23.22], [-13.43, -10.02, 23.25], [-5.53, -6.09, 21.85], [-13.59, -6.12, 20.79], [-14.72, -8.81, 20.97], [-6.81, -8.82, 20.9], [-10.78, -6.16, 31.74], [-8.15, -6.15, 30.76], [-9.46, -8.72, 30.54], [-12.11, -8.72, 30.54], [-10.79, -6.15, 29.41], [-10.79, -8.72, 28.15], [-8.15, -7.42, 28.17], [-8.15, -10.01, 28.17], [-10.79, -6.15, 26.91], [-8.15, -6.15, 25.69], [-9.47, -8.72, 25.69], [-12.11, -8.72, 25.69], [-10.8, -6.15, 24.36], [-10.79, -8.72, 23.21], [-8.16, -7.42, 23.23], [-8.16, -10.02, 23.22], [-10.78, -6.13, 21.82], [-8.04, -6.09, 20.89], [-9.47, -8.78, 20.88], [-12.07, -8.76, 20.89]], "largest_force_eV_per_A": 0.042}, "run_times": ["structure search with the learned potential PET-MAD and D3 (140 atoms): 189 s on 16 vCPUs (Intel Xeon).", "r²SCAN+rVV10 relaxation of a slab in our DFT code, 5 runs (60 to 140 atoms): 61 to 973 s each on 16 vCPUs (AMD EPYC).", "r²SCAN+rVV10 single point of a slab in our DFT code, 2 runs (140 atoms): 181 to 183 s each on 60 vCPUs (AMD EPYC).", "r²SCAN+rVV10 single point of a slab in our DFT code, 3 runs (60 to 80 atoms): 127 to 167 s each on 16 vCPUs (AMD EPYC)."]}